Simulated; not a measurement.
{"property": "capture of carriers at a defect's level", "host": "wurtzite AlN", "formula": "AlN", "space_group": "P6_3mc", "defect": "Ga on a site of Al next to an interstitial N", "symbol": "Ga_Al–N_i", "level": "(-2/-3)", "series": ["Capture at the levels of Ga_Al–N_i in wurtzite AlN", "Capture at the (-2/-3) level of Ga_Al in wurtzite AlN, alone and with a neighbouring defect", "Capture at the (-2/-3) level of N_i in wurtzite AlN, alone and with a neighbouring defect"], "method": "Every value is calculated by DFT, and not measured, in our plane-wave PAW DFT code. Each is under its method's name: the screened hybrid HSE06; DD-r²SCAN, which is r²SCAN with a share of 1/ε∞ = 0.236 of unscreened exact exchange; the middle-range hybrid HISS; or plain r²SCAN, whose gap is too narrow. The cell has 160 sites, on r²SCAN's lattice, with one mean-value k-point and smooth cutoffs centred on 480 eV (HSE06 and HISS) and 510 eV (DD-r²SCAN and r²SCAN). Each charge's start came from a search of many sites, shapes and spins in r²SCAN and HSE06, on an earlier build. HSE06 relaxed those starts. To find two states that a downhill path joins, one charge's structure is then given the other charge and relaxed. Each method relaxed both states at those spins, and followed each along the line through the minima, with closed shells kept unpolarised. Lower electronic states were searched for at both minima's structures, and not at the other points. The points take a looser SCF tolerance than the default, which moved a test's energy by under 0.2 meV. Where the carrier leaves its orbital on the defect, the difference of the two curves is extended as a straight line. Levels have Kumagai and Oba's correction (Phys. Rev. B 89, 195205), and count from that method's own band edges. The ions beyond the cell are added, as a second vibration that a point charge displaces, to the relaxation energies, Huang–Rhys factors, light, barriers and cross-sections. Cross-sections follow Alkauskas, Yan and Van de Walle (Phys. Rev. B 90, 075202), on each method's anharmonic curves. All take HSE06's electron–phonon coupling with the bands within 26 meV of the edge, uncorrected for the cell's charge, and a point charge's Sommerfeld factor at HSE06's harmonic mean mass. That analysis is by our own code. There is no spin–orbit coupling, dispersion term, vibrational entropy or narrowing of the gap by vibrations.", "lab_check": {"result": "This kind missed most of the marks that were set before it was compared with measurements. Only its levels passed. The figures are HSE06's, mostly for Si, Ge and GaN, and no gate oxide or silicon nitride was checked.", "levels": "Passed in HSE06 and DD-r²SCAN, and missed in the other two. 55 of 57 were found, and missed by 0.13 eV on average (10% of the gap), and by up to 0.67. DD-r²SCAN's missed by 0.13, HISS's by 0.18 and r²SCAN's by 0.28. Differences within a host missed by 0.14 eV, which is 90% of their mean size, though those over 0.2 eV had the right sign in 93% of pairs. The only three in oxides (Ga₂O₃ and ZnO) were all about 0.4 eV too shallow (34 to 71% of their depth). HSE06's gaps of GaN and AlN are 8% too narrow, and the other hybrids' 5 to 16% too wide. Oxides' gaps may be further off.", "relaxation_energies": "Missed. 20 were too large by 0.17 eV on average (53% of the measured mean), as an offset and not a factor, and the other hybrids' were larger still. In GaN about 0.07 eV of that comes from how the measured ones are defined. Changes within a host were good to 28%, and those over 0.1 eV had the right sign in 96% of pairs. Ten phonon energies were 37% too low, largely as they leave out the ions beyond the cell.", "light": "Missed. All 16 energies were too low, by 0.45 eV on average (17%; DD-r²SCAN's missed by 12% and HISS's by 11%) and by up to 1.3 in ZnO, though changes over 0.2 eV within a host all had the right sign. Ten widths in GaN were within 11% on average, but their order was unreliable.", "cross_sections": "Missed badly. 30 of 44 got a value. The 16 that release under three times their relaxation energy were off by a median factor of 10, and by up to 10⁵. The other 14 were off by a median factor of about 6,000, and by up to 10¹⁰ or more, nearly all too low, as were all 7 at attractive centres.", "barriers": "Missed. The cross-sections' own had a value for only 11, which missed by 0.02 eV on average, or as much as their size. Of the 16 classical barriers on the curves, 8 were under 0.1 eV, and the rest were 0.12 to 2.3 eV. So a high barrier or a small cross-section here doesn't show that the real capture is slow."}, "known_error": "A random sample, of 69 levels of 25 defects, was repeated in HSE06 in a cell about twice as large, at one k-point. In gaps over 2 eV the levels moved by 0.3% of the gap on average, the relaxation energies by 1.5% of their mean and the barriers by 5% of theirs. In narrower gaps those were 1.3%, 7% and 27%, the last mostly in a few cases. Cross-sections typically moved under twofold, but at worst by over 10⁵ (in Ge). By the later, fuller set of those repeats, about one in nine distances between the minima, and one in seven Huang–Rhys factors, moved by 10% or more. Searching 26 crossings in all coordinates changed their barriers by about 20% of their mean, and lowered 5 by over 0.1 eV. In a small cell, VASP's HSE06 repeated 172 sums of the two relaxation energies to 0.3% of their mean in the wider gaps, and to 0.5% in the narrower. In one more it ended in another electronic state, and was 55% higher. A barrier that rests on an extended curve is rough. Searching 61 defects again, with three times the random moves, found a lower state at 7 of their 183 stable charges (4%).", "definitions": "Q is the mass-weighted distance along the straight line from the higher charge's minimum (x = 0) to the lower's (x = 1). A charge's relaxation energy is its energy at the other's structure above its own minimum. Its phonon energy is from the cell's curvature along Q about that minimum, and its Huang–Rhys factor counts the phonons in its relaxation. A barrier on the curves is the least classical energy at which the two states meet, with the carrier at its band's edge. Tunnelling or a crossing off the line can make a real activation energy far lower, and a repulsive centre's field adds to it. Marcus's is (released − λ)²/4λ, for the mean relaxation energy λ, where the two are within twofold. A capture is inverted if it releases more than the final charge's relaxation energy. Light's energies are vertical ones, between the level and that band's edge. They're given where they lie in the gap and both charges keep the carrier on the defect, and don't show that it glows. A width is at half height, for a Gaussian. It takes one vibration along the line for all those in the cell, and so is narrower than they would give wherever soft and stiff ones both take part. A cross-section is for direct capture by many phonons alone, into one final structure, and is the coefficient over √(3kT/m), with the density-of-states mass. It leaves out capture through excited or hydrogen-like states, other vibrations, Auger capture and light, so a real one can be far larger. The carrier is taken to be in its band, though many oxides trap holes by themselves. A host's atom between the sites, with an empty site beside it, has sometimes just swung aside by about 1 Å, with its bonds whole. A small v is a vacancy.", "notes_with_values_in_HSE06_unless_they_name_another_method": ["Some of these results are doubtful; see the notes after them."], "band_gap_eV": {"HSE06": 5.59, "DD-r²SCAN": 6.65, "HISS": 6.62, "r²SCAN": 4.91}, "level_above_valence_band_eV": {"HSE06": 4.23, "DD-r²SCAN": 4.78, "HISS": 4.69, "r²SCAN": 3.76}, "distance_between_the_minima_u½Å": {"HSE06": 2.02, "DD-r²SCAN": 2.13, "HISS": 2.17, "r²SCAN": 2.03}, "longest_move_of_an_atom_Å": {"HSE06": 0.32, "DD-r²SCAN": 0.34, "HISS": 0.35, "r²SCAN": 0.33}, "part_of_each_relaxation_energy_from_ions_beyond_the_cell_eV": 0.2, "states": [{"charge": -2, "net_spin_μB": 1, "structure_in_HSE06": "One N lies between the sites, with 3 Al at 1.77 to 1.92 Å and 1 N at 2.08 Å. One Ga lies on a 4-fold site of Al, with 4 N at 1.93 to 1.97 Å. Those two atoms are 2.84 Å apart. Of the host's other atoms, these have drawn together: Al–N from 3.08 to 1.96 Å. Of the host's other atoms, these have drawn apart: Al–N from 1.90 to 3.11 Å.", "relaxation_energy_eV": {"HSE06": 1.39, "DD-r²SCAN": 1.49, "HISS": 1.55, "r²SCAN": 1.31}, "phonon_energy_meV": {"HSE06": 51, "DD-r²SCAN": 50, "HISS": 51, "r²SCAN": 49}, "Huang_Rhys_factor": {"HSE06": 25.0, "DD-r²SCAN": 27.0, "HISS": 28.0, "r²SCAN": 24.0}}, {"charge": -3, "net_spin_μB": 0, "structure_in_HSE06": "One N lies between the sites, with 5 Al at 1.77 to 2.04 Å. One Ga lies on a 4-fold site of Al, with 4 N at 1.93 to 1.97 Å. Those two atoms are 2.73 Å apart. Of the host's other atoms, these have drawn together: Al–N from 3.08 to 1.90 Å. Of the host's other atoms, these have drawn apart: Al–N from 1.90 to 3.14 Å.", "relaxation_energy_eV": {"HSE06": 1.77, "DD-r²SCAN": 1.91, "HISS": 1.98, "r²SCAN": 1.7}, "phonon_energy_meV": {"HSE06": 62, "DD-r²SCAN": 62, "HISS": 62, "r²SCAN": 62}, "Huang_Rhys_factor": {"HSE06": 27.0, "DD-r²SCAN": 29.0, "HISS": 30.0, "r²SCAN": 26.0}}], "electron_capture": {"reaction": "Ga_Al–N_i(-2) + e⁻ → Ga_Al–N_i(-3)", "centre": "repulsive", "energy_released_eV": {"HSE06": 1.36, "DD-r²SCAN": 1.87, "HISS": 1.93, "r²SCAN": 1.15}, "barrier_on_the_curves_eV": {"HSE06": 0.02, "DD-r²SCAN": 0.0, "HISS": 0.0, "r²SCAN": 0.04}, "Marcus's_barrier_eV": {"HSE06": 0.01, "DD-r²SCAN": 0.0, "HISS": 0.0, "r²SCAN": 0.02}, "absorbed_light_that_frees_the_carrier_eV": {"HSE06": 2.75, "DD-r²SCAN": 3.36, "HISS": 3.48, "r²SCAN": 2.46}, "doubts_on_the_cross_section": "With the coupling at Ga_Al–N_i(-2) instead, HSE06 gives 4.5e-22 cm².", "direct_multiphonon_cross_section_at_300_K_cm²": {"HSE06": 1.4e-20, "DD-r²SCAN": 3.3e-20, "HISS": 3.3e-20, "r²SCAN": 7.6e-21}, "its_range_among_the_hybrids_in_decades": 0.4, "in_HSE06": {"coupling_eV_per_u½Å": 0.0087, "coupling_taken_at": "Ga_Al–N_i(-3)", "Sommerfeld_factor_at_300_K": 0.00012, "coefficient_at_300_K_cm³_per_s": 3.1e-13, "cross_section_cm²": {"150 K": 9.5e-22, "450 K": 4.9e-20}, "its_activation_energy_near_300_K_eV": 0.09}}, "hole_capture": {"reaction": "Ga_Al–N_i(-3) + h⁺ → Ga_Al–N_i(-2)", "centre": "attractive", "energy_released_eV": {"HSE06": 4.23, "DD-r²SCAN": 4.78, "HISS": 4.69, "r²SCAN": 3.76}, "barrier_on_the_curves_eV": {"HSE06": "not found, as too few points count", "DD-r²SCAN": "not found, as too few points count", "HISS": "not found, as too few points count", "r²SCAN": "not found, as too few points count"}, "Marcus's_barrier_eV": {"HSE06": 1.12, "DD-r²SCAN": 1.4, "HISS": 1.22, "r²SCAN": 0.84}, "emitted_light_eV": {"HSE06": 2.84, "DD-r²SCAN": 3.29, "HISS": 3.14, "r²SCAN": 2.44}, "its_width_at_0_K_eV": {"HSE06": 0.62, "DD-r²SCAN": 0.63, "HISS": 0.65, "r²SCAN": 0.59}, "no_cross_section": "The curves give none."}, "agreement_between_methods": {"the_level_lies": {"in the gap's upper half": "HSE06, DD-r²SCAN, HISS and r²SCAN"}, "the_electron's_capture_is": {"not inverted": "HSE06, DD-r²SCAN, HISS and r²SCAN"}, "the_hole's_capture_is": {"inverted": "HSE06, DD-r²SCAN, HISS and r²SCAN"}, "range_of_λ_among_the_hybrids_as_percent_of_its_mean": 11}, "atoms_in_HSE06": {"orbital_that_takes_the_carrier": "By Löwdin's projections at x = 0.5 and one k-point, which can make like atoms differ, it has 41% on N6 (mostly p), 33% on N1 (mostly p) and 7% on N11 (mostly p), and 3% on the half of the atoms that is furthest from the defect.", "bonds_and_near_distances_that_change_most_Å_from_-2_to_-3": ["Al5–N1 2.431 → 2.035", "Al4–N1 2.404 → 2.023", "N1–N6 2.08 → 2.39", "Al5–N10 1.978 → 2.100", "N9–Al4 1.980 → 2.089", "Al3–N8 1.991 → 2.063", "Al2–N7 1.986 → 2.059"], "columns": "atom | place at x = 0, in Å from the defect's middle | move to x = 1, in Å | moments at x = 0 and 1, in μB | Bader charges likewise", "nearest_atoms": ["N1 | 1.10 0.63 -0.64 | -0.23 -0.13 -0.19 | 0.34 0.00 | -2.07 -2.46", "Ga1 | -1.10 -0.63 0.64 | -0.01 -0.01 0.02 | 0.00 0.00 | 1.67 1.67", "Al1 | 1.92 1.11 -2.13 | -0.02 -0.01 -0.01 | 0.02 0.00 | 2.48 2.47", "Al2 | 1.93 -0.55 0.61 | -0.05 0.06 -0.05 | 0.02 0.00 | 2.50 2.50", "Al3 | 0.50 1.95 0.61 | 0.03 -0.07 -0.05 | 0.02 0.00 | 2.50 2.50", "N2 | 0.43 -1.69 0.11 | -0.02 -0.02 0.05 | 0.00 0.00 | -2.26 -2.25", "N3 | -1.24 1.22 0.10 | -0.03 -0.01 0.05 | 0.00 0.00 | -2.26 -2.25", "N4 | -2.71 -1.56 0.02 | -0.01 -0.01 0.00 | 0.00 0.00 | -2.30 -2.31", "N5 | -1.11 -0.64 2.61 | -0.01 -0.01 0.02 | 0.00 0.00 | -2.31 -2.31", "N6 | 2.25 1.30 0.95 | -0.03 -0.02 0.02 | 0.38 0.00 | -2.10 -2.46", "Al4 | 0.52 -1.41 -1.77 | 0.01 0.13 0.05 | 0.02 0.00 | 2.49 2.49", "Al5 | -0.98 1.16 -1.78 | 0.12 -0.06 0.06 | 0.02 0.00 | 2.48 2.49", "N7 | 1.98 -0.72 2.59 | 0.00 0.00 0.01 | 0.00 0.00 | -2.47 -2.47", "N8 | 0.37 2.08 2.59 | 0.01 0.00 0.01 | 0.00 0.00 | -2.47 -2.47", "N9 | 0.47 -3.28 -2.43 | 0.01 0.02 0.02 | 0.00 0.00 | -2.48 -2.47", "N10 | -2.62 2.05 -2.44 | 0.02 -0.01 0.02 | 0.00 0.00 | -2.48 -2.47", "N11 | 3.73 2.17 2.70 | 0.04 0.03 0.04 | 0.05 0.00 | -2.45 -2.48"]}, "curves_in_HSE06": {"columns": "x | Q in u½Å | the cell's energy in eV above its own minimum, of Ga_Al–N_i(-2) | of Ga_Al–N_i(-3). Brackets mark a point that the curve leaves out, as one charge's electrons are changing their state there or before it, and a dash one that wasn't obtained.", "points": ["-1.49 | -3.02 | (1.518) | –", "-1.02 | -2.07 | 1.361 | (4.420)", "-0.68 | -1.37 | 0.608 | (3.827)", "-0.34 | -0.69 | 0.149 | 2.679", "0.00 | 0.00 | 0.000 | 1.567", "0.25 | 0.51 | 0.077 | 0.912", "0.50 | 1.01 | 0.302 | 0.422", "0.75 | 1.52 | 0.672 | 0.111", "1.00 | 2.02 | 1.192 | 0.000", "1.29 | 2.60 | 1.976 | 0.166", "1.53 | 3.10 | (2.804) | 0.632", "1.77 | 3.58 | – | 1.439", "2.00 | 4.04 | – | 2.646"]}, "host_crystal": {"primitive_cell_Å": ["3.1071 0.0000 0.0000", "-1.5536 2.6908 0.0000", "0.0000 0.0000 4.9789"], "supercell_matrix": [[-4, 0, 0], [1, -2, 2], [2, 5, 0]], "nearest_image_Å": 12.4, "means_over_directions_in_r²SCAN": {"optical_permittivity": 4.24, "static_permittivity": 8.23, "mean_longitudinal_optical_phonon_meV": 113}, "masses_of_one_band_and_valley_in_HSE06": {"electron": {"density_of_states": 0.3, "harmonic_mean": 0.3}, "hole": {"density_of_states": 1.6, "harmonic_mean": 0.64}}}, "notes_on_the_results": {"notes_with_values_in_HSE06_unless_they_name_another_method": ["Ga_Al–N_i(-2) is never the lowest charge (a negative U), by at least 0.75 eV: -1 and -3 are equal at 4.98 eV from the valence band's edge.", "In the search for starts this pair at -2 lay above its separated parts at every Fermi level, so there it isn't bound, and would last only while they can't move."]}, "run_times": ["HSE06 relaxation and search for lower electronic states in our DFT code, 3 runs (161 atoms): 17 to 31 s each on one H100.", "HSE06 in our DFT code: both charges' relaxations, the points of both curves, and the searches for lower electronic states (161 atoms): 149 s on one H100.", "HSE06 relaxation of the perfect supercell, and band edges in the primitive cell, in our DFT code (160 atoms): 16 s on one H200.", "HSE06 electron–phonon couplings with the band edges in our DFT code (161 atoms): 85 s on one H100.", "DD-r²SCAN in our DFT code: both charges' relaxations, the points of both curves, and the searches for lower electronic states (161 atoms): 163 s on one H100.", "DD-r²SCAN relaxation of the perfect supercell, and band edges in the primitive cell, in our DFT code (160 atoms): 17 s on one H200.", "HISS in our DFT code: both charges' relaxations, the points of both curves, and the searches for lower electronic states (161 atoms): 149 s on one H100.", "HISS relaxation of the perfect supercell, and band edges in the primitive cell, in our DFT code (160 atoms): 34 s on one H200.", "r²SCAN in our DFT code: both charges' relaxations, the points of both curves, and the searches for lower electronic states (161 atoms): 413 s on 32 vCPUs (AMD EPYC 9755).", "r²SCAN relaxation of the perfect supercell, and band edges in the primitive cell, in our DFT code (160 atoms): 12 s on one H200."]}